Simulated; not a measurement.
{"formula": "Ca2RuAl3", "space_group": "P6_3/mmc", "property": "relaxed structure and formation energy", "method": {"name": "r²SCAN", "program": "dft", "known_error": "On alloys and other crystals with few anions or none in our tests, it missed measured formation enthalpies by 0.05 eV per atom and volumes by 1.5% on average. Its competing phases and elements may have used any of our builds. Put on one zero, their energies agreed within 0.13 meV per atom in nine of ten, but about one magnetic run in fifty ended in another state."}, "notes": ["A learned potential took the relaxation's first steps, and DFT finished it. No distortion of lower symmetry was looked for, except any that an order of spins or orbitals brings, so the crystal may be unstable against one.", "The hull is built from a list of measured and predicted phases of these elements, in the same method. Most of those were relaxed by a learned potential and then loosely by DFT, which in a few left the potential's cell as it was.", "In our tests the cohesive energies of 22 transition metals missed by 0.4 eV per atom on average, and a compound carries its elements' errors in proportion.", "The states at the Fermi level are averaged over about 0.1 eV.", "The formation energy is relative to fcc Ca, hcp Ru and fcc Al.", "Our list of phases has no other structure of this formula, so none was compared."], "structure": {"cell": {"a": 5.6, "c": 8.75}, "sites": [["Ca", "4f", "1/3", "2/3", 0.0522], ["Ru", "2a", 0, 0, 0], ["Al", "6h", 0.8422, 0.6844, 0.25]], "relaxed_in": "r²SCAN", "before_relaxation": {"source": "a calculated one from the Alexandria database", "space_group": "P6_3/mmc", "cell": {"a": 5.622, "c": 8.761}, "sites": [["Ca", "4f", "1/3", "2/3", 0.0533], ["Ru", "2a", 0, 0, 0], ["Al", "6h", 0.8408, 0.6816, 0.25]]}}, "values": {"formation_energy_eV_per_atom": -0.443, "energy_above_hull_meV_per_atom": 48, "cohesive_energy_eV_per_atom": 3.98, "band_gap_eV": 0.0, "states_at_fermi_level_per_eV_per_atom": 0.62, "unenhanced_sommerfeld_coefficient_mJ_per_K2_per_mol_of_atoms": 1.47, "density_g_per_cm3": 3.66, "volume_Å3_per_atom": 19.8, "magnetic_order": "none", "dimensions_of_bonding": 3, "is_polar": false, "nearest_neighbours_Å": {"Al–Al": 2.65, "Ru–Al": 2.67, "Ca–Al": 3.15}, "neighbours": {"Ca": "9 Al (3 at 3.15 and 6 at 3.29 Å), 3 Ru at 3.27 Å and 4 Ca (3 at 3.36 and 1 at 3.46 Å)", "Ru": "6 Al at 2.67 Å and 6 Ca at 3.27 Å [icosahedron]", "Al": "4 Al (2 at 2.65 and 2 at 2.95 Å), 2 Ru at 2.67 Å and 6 Ca (2 at 3.15 and 4 at 3.29 Å) [icosahedron]"}, "lowest_mixture_of_other_formulas": [{"formula": "RuAl2", "space_group": "Fddd", "share_of_atoms": 0.5, "formation_energy_eV_per_atom": -0.769, "structure_is_from": "the Materials Project"}, {"formula": "Ca8Al3", "space_group": "P-1", "share_of_atoms": 0.393, "formation_energy_eV_per_atom": -0.185, "structure_is_from": "the Materials Project"}, {"formula": "Ca4Al5", "space_group": "P6_3/mmc", "share_of_atoms": 0.107, "formation_energy_eV_per_atom": -0.315, "structure_is_by_analogy": true}], "energy_above_that_mixture_meV_per_atom": 48}, "notes_on_the_results": {"notes": ["No lower state came from starting with parallel or opposed spins."]}, "run_times": {"relaxation_and_ground_state": ["The learned potential PET-MAD, first guess at the structure, which DFT may not use (12 atoms): 10 s on 4 vCPUs (AMD EPYC).", "r²SCAN single point, 7 runs (12 atoms): from 8 s (196 k-points, light settings) to 16 s (196 k-points, spin-polarised, light settings) on 4 vCPUs (AMD EPYC), summing to 94 s.", "r²SCAN single point, 3 runs (24 atoms, spin-polarised, light settings): from 12 s to 17 s (both of those: 96 k-points) on 16 vCPUs (AMD EPYC), summing to 43 s.", "r²SCAN relaxation (12 atoms, 245 k-points, 6 steps): 9 s on 16 vCPUs (AMD EPYC).", "r²SCAN single point with band energies (12 atoms, 245 k-points, bands at 95 k-points): 8 s on 16 vCPUs (AMD EPYC).", "Together these used 23 vCPU-minutes."]}}